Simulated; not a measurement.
{"material": "amorphous Si₀.₉Al₀.₁O₁.₉₅ on InAlAs₂", "family": "amorphous insulators on silicon, germanium and other cubic channels", "design": {"channel": "InAlAs2", "host": "Si", "guest": "Al", "share": 0.1, "nitrogen": 0}, "what": "one cell of amorphous Si₀.₉Al₀.₁O₁.₉₅", "formula": "Al4O78Si36", "method": "Quenched from the melt with the learned potential PET-MAD, which also gave the vibrations, and relaxed with its cell in r²SCAN (our DFT code). The gap with vibrations is from one snapshot, so its difference from the gap at rest is noisy. A gap is at Γ. It passes over one filled level for every 20 anions, and up to as many empty ones that are spread over fewer than ten atoms. The optical permittivity is from r²SCAN in VASP.", "check_against_measurements": {"summary": "This method failed its check, against internal photoemission from one group on 12 channels and photoemission from seven groups on silicon. Between channels, a change in the insulator's conduction edge over the channel's valence edge was 0.68 eV off (root mean square), where 0.5 was allowed and predicting no change gives 0.70. A change of insulator was 0.69 eV off for electrons, against 0.64, and 0.87 for holes, against 0.92. Without silica, both were about twice as far off as predicting no change. Against internal photoemission, the conduction edges of insulators other than silica lay 0.5 eV too low on silicon, on average, and 0.5 eV too high on germanium. Barriers for holes were 0.7 eV too high on average, and Al₂O₃'s and HfO₂'s on silicon 0.9 to 2.3 eV too high. Nine of the alloy channels weren't compared, SiGe among them. The channel's gap, which the barrier for electrons subtracts, is unchecked, as are the density, the permittivity and the bonds.", "properties": {}}, "caveats": ["By our own rule, a cell is partly crystallised if its cations' strongest Bragg peak is over half a perfect crystal's. Glassy ones have 0.15 to 0.4 of it, and some lie between.", "The hybrid's gaps of these glasses can miss those of real films by about 2 eV either way. Silica's is 9.9 eV against a measured 8.9 (Afanas'ev and Stesmans, 2000)."], "quench_ps": 13.8, "partly_crystallised": false, "density_g_cm3": 2.254, "optical_permittivity_zz": 2.153, "gap_ev": {"r2scan": 5.466, "hse06": 6.598, "dielectric_dependent_pbe0": 9.6, "dielectric_dependent_pbe0_with_vibrations": 9.193}, "cations": {"Al": {"anions_around": 3.75, "median_bond_angstrom": 1.722}, "Si": {"anions_around": 4.0, "median_bond_angstrom": 1.621}}, "largest_force_left_ev_angstrom": 0.036, "structure_from_learned_potential": {"lattice_angstrom": [[12.012, 0.0, 0.0], [0.0, 12.012, 0.0], [0.0, 0.0, 12.012]], "sites_fractional": [["Si", 0.1718, 0.983, 0.3739], ["O", 0.6825, 0.7418, 0.7566], ["Si", 0.0012, 0.6047, 0.9839], ["O", 0.5071, 0.0587, 0.3982], ["O", 0.2799, 0.7654, 0.1807], ["O", 0.6605, 0.5686, 0.6123], ["O", 0.2598, 0.3948, 0.8756], ["Si", 0.1233, 0.3291, 0.1736], ["O", 0.5184, 0.2796, 0.7654], ["Al", 0.6368, 0.3911, 0.0381], ["O", 0.2717, 0.5652, 0.7127], ["O", 0.2433, 0.0674, 0.2952], ["O", 0.6123, 0.9449, 0.6996], ["O", 0.8535, 0.6536, 0.683], ["Si", 0.7693, 0.0609, 0.2459], ["O", 0.9382, 0.0992, 0.5124], ["O", 0.0778, 0.2585, 0.8787], ["O", 0.5296, 0.4856, 0.022], ["O", 0.2096, 0.7006, 0.555], ["O", 0.7726, 0.7131, 0.4117], ["O", 0.231, 0.8613, 0.3713], ["O", 0.1228, 0.5455, 0.9728], ["O", 0.9541, 0.7741, 0.3118], ["O", 0.8956, 0.5595, 0.3092], ["O", 0.8779, 0.349, 0.8843], ["Si", 0.0513, 0.8567, 0.9957], ["Si", 0.2011, 0.2802, 0.9208], ["O", 0.7721, 0.1109, 0.372], ["Si", 0.2453, 0.8623, 0.8387], ["Si", 0.9427, 0.5799, 0.6176], ["Si", 0.4795, 0.1842, 0.4376], ["O", 0.433, 0.4377, 0.2555], ["Si", 0.323, 0.0958, 0.8074], ["O", 0.4823, 0.873, 0.2817], ["O", 0.9613, 0.6338, 0.4949], ["O", 0.3306, 0.5586, 0.0247], ["Si", 0.5687, 0.9651, 0.3226], ["Si", 0.3444, 0.5043, 0.6153], ["O", 0.5447, 0.276, 0.3643], ["O", 0.6537, 0.1164, 0.8216], ["O", 0.1839, 0.7696, 0.76], ["Si", 0.2355, 0.6191, 0.4513], ["Si", 0.8682, 0.1804, 0.4356], ["O", 0.3741, 0.8275, 0.8495], ["Si", 0.8439, 0.327, 0.6358], ["O", 0.0317, 0.8716, 0.1279], ["O", 0.1977, 0.3507, 0.0528], ["O", 0.4344, 0.8783, 0.0552], ["Si", 0.4752, 0.8279, 0.9405], ["O", 0.3775, 0.379, 0.6364], ["Al", 0.4218, 0.8036, 0.1733], ["O", 0.6652, 0.9059, 0.3961], ["O", 0.1807, 0.8677, 0.9573], ["Al", 0.0416, 0.0382, 0.5824], ["Si", 0.6974, 0.8054, 0.476], ["Si", 0.4309, 0.2603, 0.6674], ["Si", 0.2432, 0.7475, 0.3037], ["Si", 0.1795, 0.6606, 0.6819], ["Si", 0.9495, 0.2499, 0.8311], ["O", 0.9418, 0.2348, 0.335], ["O", 0.5965, 0.3188, 0.1565], ["Si", 0.5744, 0.0084, 0.813], ["Si", 0.7282, 0.6191, 0.7191], ["Si", 0.2361, 0.4794, 0.9797], ["O", 0.3247, 0.1827, 0.7043], ["O", 0.3455, 0.2074, 0.422], ["O", 0.3448, 0.6624, 0.3692], ["O", 0.6415, 0.0253, 0.2229], ["O", 0.012, 0.734, 0.9608], ["O", 0.851, 0.9537, 0.2295], ["O", 0.4478, 0.0535, 0.8244], ["O", 0.9508, 0.5831, 0.1058], ["O", 0.4467, 0.5867, 0.5922], ["O", 0.5006, 0.2015, 0.5687], ["O", 0.1574, 0.0177, 0.5027], ["O", 0.9206, 0.5535, 0.893], ["O", 0.2001, 0.2802, 0.2685], ["O", 0.8688, 0.381, 0.1897], ["Si", 0.4966, 0.3183, 0.2427], ["O", 0.7684, 0.8514, 0.5814], ["O", 0.0616, 0.5954, 0.6809], ["Si", 0.6448, 0.2519, 0.8059], ["Si", 0.4638, 0.5946, 0.0414], ["O", 0.5797, 0.9054, 0.9019], ["O", 0.8187, 0.1604, 0.1658], ["O", 0.9005, 0.1267, 0.8534], ["O", 0.2432, 0.9891, 0.7875], ["O", 0.7304, 0.5199, 0.8101], ["O", 0.6588, 0.3071, 0.9235], ["O", 0.4711, 0.6531, 0.1706], ["O", 0.2658, 0.4994, 0.5004], ["O", 0.8907, 0.4543, 0.619], ["O", 0.7573, 0.4732, 0.0241], ["O", 0.8152, 0.9263, 0.7829], ["O", 0.9786, 0.9448, 0.9271], ["O", 0.8195, 0.2792, 0.5129], ["Si", 0.5635, 0.6143, 0.5292], ["Si", 0.9687, 0.8914, 0.246], ["O", 0.7341, 0.2985, 0.7111], ["O", 0.3991, 0.222, 0.2125], ["O", 0.1517, 0.6548, 0.3491], ["O", 0.0489, 0.971, 0.319], ["Si", 0.7212, 0.8639, 0.7076], ["O", 0.5836, 0.7479, 0.5207], ["Si", 0.8147, 0.4694, 0.9055], ["Si", 0.9078, 0.2528, 0.2051], ["Si", 0.9426, 0.4932, 0.2043], ["Al", 0.4595, 0.5712, 0.3007], ["O", 0.0127, 0.9967, 0.7137], ["O", 0.9506, 0.2656, 0.6964], ["O", 0.026, 0.2441, 0.1355], ["O", 0.2759, 0.1705, 0.9144], ["Si", 0.8973, 0.6727, 0.3817], ["O", 0.5573, 0.5667, 0.4049], ["O", 0.5015, 0.6953, 0.9599], ["Si", 0.9248, 0.9981, 0.8159], ["Si", 0.2976, 0.1914, 0.297], ["O", 0.0724, 0.4463, 0.213]]}, "structure_after_r2scan": {"lattice_angstrom": [[12.082, -0.182, 0.201], [-0.182, 11.769, -0.078], [0.201, -0.078, 12.272]], "sites_fractional": [["Si", 0.1691, 0.9841, 0.3706], ["O", 0.6781, 0.7406, 0.7522], ["Si", 0.0042, 0.6045, 0.9843], ["O", 0.5013, 0.0576, 0.3994], ["O", 0.2765, 0.755, 0.1869], ["O", 0.6567, 0.5613, 0.6147], ["O", 0.2614, 0.399, 0.8755], ["Si", 0.1259, 0.3257, 0.1724], ["O", 0.5221, 0.2789, 0.7572], ["Al", 0.6387, 0.3948, 0.0357], ["O", 0.2624, 0.5608, 0.7124], ["O", 0.2484, 0.066, 0.2938], ["O", 0.6093, 0.9445, 0.7059], ["O", 0.85, 0.6596, 0.6743], ["Si", 0.7679, 0.0531, 0.2531], ["O", 0.9354, 0.0928, 0.508], ["O", 0.0756, 0.2643, 0.8713], ["O", 0.5313, 0.4868, 0.0279], ["O", 0.218, 0.7012, 0.5591], ["O", 0.7795, 0.7211, 0.4113], ["O", 0.2196, 0.8576, 0.37], ["O", 0.1278, 0.5527, 0.9698], ["O", 0.9659, 0.7723, 0.3055], ["O", 0.8983, 0.5584, 0.3082], ["O", 0.8744, 0.3487, 0.8791], ["Si", 0.0469, 0.8651, 0.9938], ["Si", 0.197, 0.2821, 0.9153], ["O", 0.7693, 0.107, 0.3759], ["Si", 0.2444, 0.8601, 0.843], ["Si", 0.9412, 0.5862, 0.6107], ["Si", 0.4784, 0.1882, 0.4322], ["O", 0.4411, 0.4372, 0.2574], ["Si", 0.3237, 0.0945, 0.8059], ["O", 0.4763, 0.8674, 0.2864], ["O", 0.9612, 0.6404, 0.4904], ["O", 0.331, 0.5543, 0.0344], ["Si", 0.5638, 0.961, 0.3279], ["Si", 0.3418, 0.5029, 0.619], ["O", 0.5511, 0.2756, 0.357], ["O", 0.6527, 0.1195, 0.8243], ["O", 0.1828, 0.7655, 0.7661], ["Si", 0.2422, 0.6155, 0.4576], ["Si", 0.8679, 0.1759, 0.4362], ["O", 0.3697, 0.8238, 0.8606], ["Si", 0.8468, 0.3267, 0.6342], ["O", 0.025, 0.8883, 0.1224], ["O", 0.1919, 0.3506, 0.0477], ["O", 0.4277, 0.8807, 0.0625], ["Si", 0.4683, 0.8293, 0.9486], ["O", 0.3773, 0.3785, 0.6423], ["Al", 0.4169, 0.8025, 0.177], ["O", 0.6569, 0.9035, 0.3996], ["O", 0.1774, 0.8752, 0.9585], ["Al", 0.0376, 0.0389, 0.5774], ["Si", 0.6997, 0.809, 0.4779], ["Si", 0.4344, 0.2605, 0.6642], ["Si", 0.2402, 0.7396, 0.3089], ["Si", 0.178, 0.6601, 0.6818], ["Si", 0.9491, 0.2528, 0.8246], ["O", 0.9413, 0.2338, 0.3359], ["O", 0.6049, 0.3203, 0.153], ["Si", 0.5708, 0.0096, 0.8178], ["Si", 0.7266, 0.6177, 0.7157], ["Si", 0.2356, 0.4817, 0.9806], ["O", 0.3303, 0.1768, 0.7021], ["O", 0.3474, 0.2155, 0.4143], ["O", 0.3473, 0.6637, 0.3723], ["O", 0.6408, 0.0186, 0.229], ["O", 0.0086, 0.7373, 0.9675], ["O", 0.8474, 0.9443, 0.2409], ["O", 0.4457, 0.0554, 0.8294], ["O", 0.9565, 0.5766, 0.1048], ["O", 0.4448, 0.5897, 0.5985], ["O", 0.4993, 0.2089, 0.5596], ["O", 0.1532, 0.0217, 0.4967], ["O", 0.9276, 0.5542, 0.8916], ["O", 0.2085, 0.281, 0.2582], ["O", 0.872, 0.3754, 0.1886], ["Si", 0.505, 0.3181, 0.2398], ["O", 0.7665, 0.8621, 0.5804], ["O", 0.0568, 0.6006, 0.6731], ["Si", 0.6441, 0.2556, 0.8029], ["Si", 0.463, 0.5939, 0.0495], ["O", 0.5734, 0.9087, 0.9069], ["O", 0.821, 0.1512, 0.172], ["O", 0.8996, 0.127, 0.8481], ["O", 0.246, 0.9835, 0.7842], ["O", 0.7368, 0.5225, 0.8082], ["O", 0.6522, 0.3174, 0.9163], ["O", 0.4707, 0.6537, 0.1759], ["O", 0.2702, 0.4944, 0.5049], ["O", 0.891, 0.4569, 0.6135], ["O", 0.7605, 0.4779, 0.0199], ["O", 0.8132, 0.9245, 0.7814], ["O", 0.9783, 0.9456, 0.9182], ["O", 0.8223, 0.2753, 0.5152], ["Si", 0.5635, 0.6107, 0.5349], ["Si", 0.97, 0.8946, 0.2442], ["O", 0.7368, 0.2992, 0.71], ["O", 0.4078, 0.2187, 0.2095], ["O", 0.1556, 0.6401, 0.3609], ["O", 0.049, 0.978, 0.3149], ["Si", 0.7184, 0.8661, 0.7062], ["O", 0.5897, 0.7458, 0.5289], ["Si", 0.8166, 0.4724, 0.9015], ["Si", 0.9102, 0.2469, 0.2088], ["Si", 0.9472, 0.4904, 0.2045], ["Al", 0.4633, 0.5733, 0.3057], ["O", 0.0113, 0.9978, 0.7072], ["O", 0.9523, 0.2689, 0.6925], ["O", 0.0291, 0.235, 0.1404], ["O", 0.2688, 0.1707, 0.908], ["Si", 0.9015, 0.6751, 0.3793], ["O", 0.554, 0.5659, 0.4113], ["O", 0.4976, 0.6966, 0.9677], ["Si", 0.9248, 0.9967, 0.811], ["Si", 0.3029, 0.1934, 0.2922], ["O", 0.0752, 0.4442, 0.2136]]}, "run_times": ["r²SCAN and HSE06 on the channel's crystal in our DFT code (8 atoms): 322 s on 16 vCPUs (Intel Xeon).", "melt, quench and vibrations of the glass with PET-MAD, 6 runs (118 atoms): 2,426 to 2,746 s each on 4 vCPUs (AMD EPYC).", "r²SCAN relaxation of the glass in our DFT code, 6 runs (118 atoms): 82 to 181 s each on 16 vCPUs (AMD EPYC, Intel Xeon).", "levels of the glass in our DFT code, once with HSE06 and twice with dielectric-dependent PBE0, 6 runs (118 atoms): 219 to 574 s each on 16 vCPUs (AMD EPYC, Intel Xeon).", "melt and quench of the insulator on the channel with PET-MAD, 10 runs (262 atoms): 697 to 2,441 s each on 16 vCPUs (AMD EPYC, Intel Xeon).", "r²SCAN relaxation of the stack in our DFT code, 10 runs (262 atoms): 252 to 431 s each on 16 vCPUs (AMD EPYC, Intel Xeon)."]}